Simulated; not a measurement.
{"formula": "AgInTeSe", "space_group": "I2_12_12_1", "property": "surface energy and band edges", "of": {"face": "(1 0 1)", "terminations": ["Te, with In at 0.73 Å beneath it as cut", "Ag, with Se at 0.78 Å beneath it as cut"]}, "method": {"name": "r²SCAN+rVV10 on a slab, with HSE06 for the band edges that are marked so", "program": "dft", "known_error": "In our tests on ten faces, ionisation energies were on average 0.4 eV off in HSE06 and 0.8 in r²SCAN, and up to 1.1 and 1.7 too low (MgO), and seven faces' affinities 0.3 and 0.4 eV off on average, and up to 0.9 and 1.2; the surface energy is untested."}, "notes": ["The cut breaks 4.6 Ag–Te (2.77 Å), 2.3 Ag–Se (2.66 Å) and 2.3 In–Se (2.62 Å) bonds per nm², for the two new faces together.", "The slab's two sides differ, so its energy and stress are their means, and any pair of numbers is in the order of the terminations.", "The slab is bare and stoichiometric. A learned potential (PET-OMat) chose its cut and starting positions, from which r²SCAN+rVV10 relaxed it, with its middle held. A reconstruction may have been missed.", "The remaining notes are on the crystal's structure and ground state.", "r²SCAN+rVV10 puts Cu's and Ag's filled d levels too high, so such a compound's gap is typically 0.6 to 1.1 eV too narrow, and can close.", "With spin–orbit coupling a gap in r²SCAN+rVV10 is usually too narrow, so it needn't be nearer the real one than the gap without."], "caution": "Some of these results are doubtful; see the notes after them.", "values": {"mean_surface_energy_J_per_m2": 0.43, "ionisation_energy_eV": [5.37, 5.4], "electron_affinity_eV": [4.92, 4.94], "ionisation_energy_hse06_eV": [5.68, 5.68], "electron_affinity_hse06_eV": [4.73, 4.73], "mean_tensile_surface_stress_averaged_over_directions_N_per_m": 0.1, "outer_atoms_move_out_from_slab_middle_A": [{"Te": -0.03}, {"Ag": -1.12}]}, "structure": {"cell": {"a": 6.239, "b": 6.37, "c": 12.242}, "sites": [["Ag", "4c", 0, 0.25, 0.1101], ["In", "4c", 0, 0.25, 0.6203], ["Te", "4a", 0.7618, 0, 0.25], ["Se", "4b", 0.25, 0.9871, 0]], "relaxed_in": "r²SCAN+rVV10", "starting_structure": "a calculated one from the Materials Project", "slab": {"atoms": 32, "thickness_A": 22.2, "surface_cell": {"a": 6.37, "b": 7.57, "gamma": 114.9}}}, "ground_state": {"method": "r²SCAN+rVV10", "program": "dft", "energy_above_hull_meV_per_atom": 11, "magnetic_order": "none"}, "notes_on_the_results": {"notes": ["Relaxing forms new Ag–Ag bonds of 2.90 Å.", "It moves Ag atoms by up to 1.3 Å, so the values are of a face that has rearranged, and may no longer end as it was cut.", "The values leave out spin–orbit coupling, which takes the crystal's gap from 0.46 to 0.33 eV, and can move both band edges."]}, "run_times": {"this_property": ["The learned potential PET-OMat, first guess at the structure, which DFT may not use (8 atoms): 10 s on 4 vCPUs (AMD EPYC).", "The learned potential PET-OMat, screening and relaxations of candidate slabs, 3 runs (at most 128 atoms): from 34 s (1 face) to 3.9 min (14 faces) on 16 vCPUs (AMD EPYC), summing to 5.7 min.", "r²SCAN+rVV10 single point, 9 runs (cell with vacuum): from 21 s (24 atoms, 9 k-points) to 1.7 min (32 atoms, 20 k-points) on 16 vCPUs, summing to 8.0 min.", "r²SCAN+rVV10 single point, 4 runs: from 22 s (8 atoms, 128 k-points) to 2.2 min (24 atoms, 20 k-points, cell with vacuum) on 4 vCPUs, summing to 3.5 min.", "r²SCAN+rVV10 relaxation in a fixed cell (24 atoms, 12 k-points, cell with vacuum, 7 steps): 1.8 min on 4 vCPUs (AMD EPYC 9R45).", "r²SCAN+rVV10 relaxation in a fixed cell, 4 runs (cell with vacuum): from 45 s (24 atoms, 12 k-points, 5 steps) to 82 s (40 atoms, 9 k-points, 7 steps) on 16 vCPUs (AMD EPYC), summing to 4.2 min.", "r²SCAN+rVV10 single point with band energies, 2 runs (bands at 20 k-points, cell with vacuum): 1.7 min (32 atoms, 20 k-points) and 1.7 min (40 atoms, 16 k-points) on 16 vCPUs (AMD EPYC).", "r²SCAN+rVV10 single point with band energies (8 atoms, 75 k-points, bands at 1 k-point): 13 s on 4 vCPUs (AMD EPYC).", "HSE06 single point with band energies (8 atoms, 75 k-points, bands at 1 k-point): 32 s on 16 vCPUs (AMD EPYC).", "HSE06 single point, 3 runs: from 1.7 min (8 atoms, 75 k-points) to 21 min (24 atoms, 9 k-points, cell with vacuum) on 16 vCPUs, summing to 35 min.", "Together these used 15 vCPU-hours.", "These runs were for 3 cuts of its faces together."]}}